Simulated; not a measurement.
{"formula": "GaUI6", "space_group": "C2/m", "property": "orbital make-up of the electronic states", "method": {"name": "r²SCAN+rVV10, with Löwdin's projections of the states", "program": "our DFT code", "known_error": "In our tests on 61 crystals, our DFT code and VASP agreed within 0.05 eV on a centre and 1 point on a share nine times in ten, but another choice of orbitals often changes a share by 10 to 60% of itself, and typically moves a centre by 0.1 eV, or by 0.3 for an early metal's d and 0.7 for a metal's p."}, "notes": ["Our DFT code projects the states on free atoms' orbitals, made orthogonal by Löwdin's method, and our own script averages over energy, so counts and shares are approximate.", "A shell's centre is the mean energy of the middle 80% of its filled states, over all its element's atoms, and its marks are the means around their 10% and 90% points. Its count includes its share of the bonds, so a formally empty shell has one too.", "Energies are from the valence-band top, and states are counted down to −12 eV, or −17 for Ga 4s, Ga 4p, U 6d and I 5p. A shell may have gaps between its marks, so its centre is a mean and needn't be a level. Weight in a distant band can pull a mark far out, and the centre too.", "In reality the 5f states of U are much changed by spin–orbit coupling and by correlation, which are left out, so their figures are only a rough guide.", "The shares of the highest filled and the lowest empty state are means over any states that are degenerate with them. Those within 0.3 eV can differ, since a flatter band nearby can outweigh that state.", "The rest of the states lies in shells that aren't named, such as most elements' outer s, or in no orbital, as between the atoms. Most metals' empty p shells aren't projected on, so their neighbours' counts and shares take in part of that weight.", "The d shell of U is wide enough to take in part of the neighbours' states, so its weight in the filled states can be too high.", "These states are calculated without spin–orbit coupling, which would split I 5p.", "The remaining notes are on the crystal's structure and ground state.", "A partly filled 5f shell has several states in r²SCAN, and a calculation can end in one that is up to 0.1 eV per atom above the lowest, with another gap and another ranking of the magnetic orders.", "The ground state's moments on uranium are the spins alone, without the orbital moments that spin–orbit coupling brings. The real moments on uranium, and their order, may be quite different, or they may vanish.", "r²SCAN puts the filled 5f levels of uranium too high and the empty ones too low, so the real gap may be much wider than r²SCAN's, as it was by 1.5 to 2 eV in our tests of three dioxides.", "r²SCAN+rVV10 can choose the wrong magnetic order, or give one to a crystal that really has none."], "structure": {"cell": {"a": 7.44, "b": 12.468, "c": 7.414, "beta": 107.44}, "sites": [["Ga", "2a", 0, 0, 0], ["U", "2d", 0, 0.5, 0.5], ["I", "4i", 0.2507, 0, 0.7417], ["I", "8j", 0.2449, 0.3381, 0.7513]], "relaxed_in": "r²SCAN+rVV10", "starting_structure": "a calculated one from the Alexandria database"}, "values": {"filled_shells": {"Ga 4s": {"electrons_per_atom": 1.7, "centre_eV": -4.1, "lower_mark_eV": -7.3, "upper_mark_eV": -0.2}, "Ga 4p": {"electrons_per_atom": 1.4, "centre_eV": null, "lower_mark_eV": null, "upper_mark_eV": -2.3}, "U 6d": {"electrons_per_atom": 2.5, "centre_eV": null, "lower_mark_eV": null, "upper_mark_eV": -1.3}, "U 5f": {"electrons_per_atom": 2.9, "centre_eV": -1.03, "lower_mark_eV": -2.1, "upper_mark_eV": -0.2}, "I 5p": {"electrons_per_atom": 5.1, "centre_eV": -2.18, "lower_mark_eV": -3.6, "upper_mark_eV": -1.1}}, "shares_within_0.3_eV_of_the_valence_band_top_percent": {"U 5f": 36, "I 5p": 31, "Ga 4s": 23, "U 6d": 6, "Ga 4p": 1, "the rest": 3}, "shares_within_0.3_eV_of_the_conduction_band_bottom_percent": {"U 5f": 58, "I 5p": 30, "Ga 4s": 7, "U 6d": 2, "Ga 4p": 1, "the rest": 2}, "shares_of_the_highest_filled_state_percent": {"I 5p": 40, "Ga 4s": 35, "U 6d": 14, "U 5f": 6, "Ga 4p": 1, "the rest": 4}, "shares_of_the_lowest_empty_state_percent": {"U 5f": 76, "I 5p": 21, "Ga 4p": 1, "the rest": 2}}, "ground_state": {"method": "r²SCAN+rVV10", "program": "our DFT code", "energy_above_hull_meV_per_atom": 132, "magnetic_order": "antiferromagnetic"}, "notes_on_the_results": {"notes": ["Part of Ga 4p lies far down, among the s bands, which pull its lower mark down to −12.4 eV, and can pull its centre too, which comes out at −5.04 eV, so neither is given as a value.", "Part of U 6d lies far down, among the s bands, which pull its lower mark down to −12.4 eV, and can pull its centre too, which comes out at −3.91 eV, so neither is given as a value."]}, "run_times": {"this_property": ["Our DFT code, r²SCAN+rVV10 single point with density of states (16 atoms, 48 k-points, 320-point k-mesh for the density of states, spin-polarised): 6.2 min on 16 vCPUs (Intel Xeon)."]}}